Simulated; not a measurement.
{"formula": "La3RuIn3Ge2", "space_group": "P-62m", "property": "orbital make-up of the electronic states", "method": {"name": "r²SCAN, with Löwdin's projections of the states", "program": "our DFT code", "known_error": "In our tests on 61 crystals, our DFT code and VASP agreed within 0.05 eV on a centre and 1 point on a share nine times in ten, but another choice of orbitals often changes a share by 10 to 60% of itself, and typically moves a centre by 0.1 eV, or by 0.3 for an early metal's d and 0.7 for a metal's p."}, "notes": ["Our DFT code projects the states on free atoms' orbitals, made orthogonal by Löwdin's method, and our own script averages over energy, so counts and shares are approximate.", "A shell's centre is the mean energy of the middle 80% of its filled states, over all its element's atoms, and its marks are the means around their 10% and 90% points. Its count includes its share of the bonds, so a formally empty shell has one too.", "Energies are from the Fermi level, and states are counted down to −12 eV, or −17 for La 5d, In 5s, In 5p, Ge 4s and Ge 4p. A shell may have gaps between its marks, so its centre is a mean and needn't be a level. Weight in a distant band can pull a mark far out, and the centre too.", "Densities of states are of both spins, and are converged to about 5%, except beside narrow peaks and in dips. Those at the Fermi level are averaged over about 0.1 eV, so beside a steep edge they take in its tail.", "The rest of the states lies in shells that aren't named, such as most elements' outer s, or in no orbital, as between the atoms. Most metals' empty p shells aren't projected on, so their neighbours' counts and shares take in part of that weight.", "The d shell of La is wide enough to take in part of the neighbours' states, so its weight in the filled states and at the Fermi level can be too high.", "The f shell of La is empty in the free atom, so its count is mixed in from other states, and its weight in the filled states and at the Fermi level depends much on the projection.", "These states are calculated without spin–orbit coupling, which would split In 5p."], "values": {"filled_shells": {"La 5d": {"electrons_per_atom": 2.1, "centre_eV": -2.22, "lower_mark_eV": -6.8, "upper_mark_eV": -0.4}, "La 4f": {"electrons_per_atom": 0.2, "centre_eV": -1.55, "lower_mark_eV": -4.1, "upper_mark_eV": -0.4}, "Ru 4d": {"electrons_per_atom": 7.4, "centre_eV": -1.65, "lower_mark_eV": -3.0, "upper_mark_eV": -0.7}, "In 5s": {"electrons_per_atom": 1.1, "centre_eV": -5.75, "lower_mark_eV": -8.3, "upper_mark_eV": -2.3}, "In 5p": {"electrons_per_atom": 1.9, "centre_eV": -2.76, "lower_mark_eV": -7.3, "upper_mark_eV": -0.6}, "Ge 4s": {"electrons_per_atom": 1.3, "centre_eV": -8.35, "lower_mark_eV": -9.2, "upper_mark_eV": -5.0}, "Ge 4p": {"electrons_per_atom": 2.9, "centre_eV": -2.16, "lower_mark_eV": -4.9, "upper_mark_eV": -1.0}}, "states_at_the_fermi_level_per_eV_per_atom": 0.44, "mean_states_per_eV_per_atom_in_ranges_from_the_fermi_level": {"−1.5 to 0 eV": 0.75, "−0.3 to 0 eV": 0.53, "0 to 0.3 eV": 0.36, "0 to 1.5 eV": 0.54}, "shares_at_the_fermi_level_percent": {"La 5d": 48, "In 5p": 20, "Ru 4d": 15, "Ge 4p": 5, "La 4f": 4, "In 5s": 2, "the rest": 6}, "states_at_the_fermi_level_per_eV_per_atom_of_its_element": {"La 5d": 0.64, "La 4f": 0.047, "Ru 4d": 0.61, "In 5s": 0.028, "In 5p": 0.26, "Ge 4s": 0.009, "Ge 4p": 0.09}}, "structure": {"cell": {"a": 7.514, "c": 4.545}, "sites": [["La", "3f", 0.4008, 0, 0], ["Ru", "1a", 0, 0, 0], ["In", "3g", 0.7655, 0, 0.5], ["Ge", "2d", "1/3", "2/3", 0.5]], "relaxed_in": "r²SCAN", "starting_structure": "a calculated one from the Alexandria database"}, "ground_state": {"method": "r²SCAN", "program": "our DFT code", "energy_above_hull_meV_per_atom": 6, "magnetic_order": "none"}, "notes_on_the_results": {"notes": ["Within 1.5 eV of the Fermi level the density of states, per eV and atom and averaged over about 0.1 eV, is highest (1.44) at −1.35 eV. It stays above half of that from −2.58 to −1.02 eV, which reaches beyond those 1.5 eV. Within 1.5 eV of the Fermi level it is lowest (0.28) at +0.40 eV."]}, "run_times": {"this_property": ["Our DFT code, r²SCAN single point with density of states (9 atoms, 288 k-points, 1,500-point k-mesh for the density of states): 26 s on 16 vCPUs (AMD EPYC)."]}}